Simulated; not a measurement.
{"formula": "YBr3", "space_group": "R-3", "property": "Bader charges", "method": {"name": "r²SCAN+rVV10, with Bader's analysis of the density", "program": "our DFT code", "known_error": "In our tests on over 100 crystals, our DFT code's and VASP's mean charges of an element differed by 0.01 e in the median, and by about 0.3 e at most, in perchlorates, where our DFT code's match a calculation with all the electrons."}, "notes": ["A Bader charge is not an oxidation state: in a salt it's usually smaller, and in an alloy it also counts how the atoms share the space.", "Our own script averages the atoms' charges, and gives any maximum of the density on a bond between two like atoms of a non-metal or metalloid to those atoms.", "The remaining notes are on the crystal's structure and ground state.", "The gap of a halide in r²SCAN+rVV10 is typically 25 to 35% too narrow, by our tests."], "structure": {"cell": {"a": 7.064, "c": 18.998}, "sites": [["Y", "6c", 0, 0, 0.1663], ["Br", "18f", 0.0009, 0.3501, 0.4163]], "relaxed_in": "r²SCAN+rVV10", "starting_structure": "a calculated one from the Materials Cloud three-dimensional crystals database, as copied in the data set Massive Atomic Diversity"}, "values": {"mean_charges_e": {"Y": 2.09, "Br": -0.7}, "mean_basin_volumes_Å3": {"Y": 14.6, "Br": 40.1}}, "ground_state": {"method": "r²SCAN+rVV10", "program": "our DFT code", "energy_above_hull_meV_per_atom": 0, "magnetic_order": "none"}, "run_times": {"this_property": ["Our DFT code, r²SCAN+rVV10 single point with Bader charges (8 atoms, 162 k-points): 18 s on 4 vCPUs (AMD EPYC)."]}}